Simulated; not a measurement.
{"formula": "BaCaWF7", "space_group": "P2_1/c", "property": "refractive index and optical absorption", "method": {"name": "r²SCAN+U by independent particles, moved to HSE06's gap, without excitons, local fields, phonons or spin–orbit coupling", "program": "dft", "known_error": "We have no test on magnets, and in our tests on 54 other crystals with direct gaps over 1.2 eV, it missed the refractive index measured below the gap by 3% on average."}, "notes": ["In a magnet one shift for all transitions is crude, and those within an ion's own shell, which colour many such crystals, are missing. If p, d or f levels of W form a band edge, spin–orbit coupling mixes them, which can brighten a weak or forbidden transition, though not one that parity forbids, and can shrink the spread between polarisations.", "Spin–orbit coupling, which is left out, may change the gap and this spectrum.", "The onsets share the error of HSE06's gap. In our one test on a magnet of a 4d or 5d metal HSE06's gap was about 2 eV wider than the measured one, and in 44 magnetic insulators of 3d metals it missed by 0.7 eV on average.", "The remaining notes are on the crystal's structure and ground state.", "The gap in r²SCAN+U may be too narrow, but a U on Mo or W can also open a gap in a crystal that is really a metal.", "The magnetic orders were compared without spin–orbit coupling, which is strong on W, and can change which is lowest.", "r²SCAN+U can choose the wrong magnetic order, or give one to a crystal that really has none."], "caution": "The crystal's structure or ground state is in some doubt; see the notes after the results.", "values": {"refractive_index_at_long_wavelengths": 1.59, "electronic_permittivity": 2.52, "refractive_index_at_589_nm": 1.6, "birefringence_at_long_wavelengths": 0.009, "birefringence_at_589_nm": 0.008, "abbe_number": 62, "onset_of_direct_absorption_at_1_per_μm_eV": 5.41, "onset_above_band_gap_eV": 1.61, "onset_of_direct_absorption_at_10_per_μm_eV": 8.28, "direct_absorption_at_589_nm_per_μm": 0, "efficiency_of_an_ideal_solar_cell_0.5_μm_thick_by_direct_absorption_percent": 0.0}, "structure": {"cell": {"a": 5.749, "b": 10.933, "c": 9.673, "beta": 90.62}, "sites": [["Ba", "4e", 0.2273, 0.151, 0.4769], ["Ca", "4e", 0.1946, 0.572, 0.3581], ["W", "4e", 0.3049, 0.656, 0.7035], ["F", "4e", 0.0035, 0.7438, 0.7747], ["F", "4e", 0.0851, 0.5183, 0.1465], ["F", "4e", 0.1595, 0.5073, 0.6005], ["F", "4e", 0.2034, 0.7346, 0.5185], ["F", "4e", 0.3869, 0.1055, 0.8891], ["F", "4e", 0.4184, 0.5588, 0.8746], ["F", "4e", 0.4873, 0.6931, 0.279]], "relaxed_in": "r²SCAN+U (U = 3 eV on W)", "starting_structure": "a calculated one from the Alexandria database"}, "ground_state": {"method": "r²SCAN+U", "program": "dft", "energy_above_hull_meV_per_atom": 67, "magnetic_order": "antiferromagnetic", "kind_of_order_is_decided_in_this_method": false}, "notes_on_the_results": {"notes": ["Every transition is moved down by 0.27 eV, which makes the least direct gap 3.81 eV, as in HSE06. That is also its band gap, to within 0.02 eV.", "The transition across r²SCAN+U's least direct gap, at Γ, is forbidden or nearly so: its Kane energy 2|p|²/m is under 0.01 eV. No transition at that point up to 3.0 eV higher has a mean Kane energy of 1 eV.", "Direct absorption that is under 1 per μm, but can still matter in a thick piece, begins at the least direct gap of 3.81 eV.", "Some polarisation reaches 1 per μm at 5.38 eV, and at 5.80 eV all of them do, a spread of 0.43 eV. The first polarisation lies at 8° from a and the last at 41° from a, 49° apart. In between, the strongest absorption falls back to 1.7 per μm, at 5.66 eV.", "Up to 11 eV, the mean ε₂, smoothed by 0.1 eV, has a peak of 3.5 at 10.4 eV.", "The remaining notes are on the crystal's structure and ground state.", "The lowest calculated mixture of competing phases rests on the fitted energy of W, with which that metal's compounds are usually off by 0.1 eV for each of its atoms, and seldom by over 0.3. Alloys and other metal-rich compounds of W are left out in r²SCAN+U, and one of them might lower the mixture.", "The magnetic order is undecided, since the lowest states are too close to rank with confidence.", "The gap depends on the order: in r²SCAN+U and on the same k-points, another state, with a net moment of 1.5 μB per formula unit, has a gap that is 0.13 eV narrower.", "The ground state's band edges weren't searched for again with spin–orbit coupling, so its gap with that may be too wide."]}, "run_times": {"this_property": ["HSE06 single point with band energies (40 atoms, 8 k-points, bands at 4 k-points, spin-polarised): 2.0 min on 16 vCPUs (Intel Xeon).", "PBEsol+U single point (40 atoms, 4 k-points, spin-polarised): 12 s on 4 vCPUs (Intel Xeon).", "HSE06 single point (40 atoms, 8 k-points, spin-polarised): 73 s on 16 vCPUs (Intel Xeon).", "r²SCAN+U single point with independent-particle optics (40 atoms, 60 k-points, 30-point k-mesh for the optics, 352 bands, k·p interpolation between the k-points, spin-polarised): 5.2 min on 16 vCPUs (Intel Xeon).", "r²SCAN+U single point with independent-particle optics (40 atoms, 60 k-points, 1 k-point for the optics, 131 empty bands, spin-polarised): 90 s on 16 vCPUs (AMD EPYC).", "Together these used 2.7 vCPU-hours."]}}